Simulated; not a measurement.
{"formula": "MgGa2GeN4", "space_group": "I-42m", "property": "self-trapping of a carrier as a small polaron", "of": {"carrier": "electron"}, "method": {"name": "r²SCAN supercell at one k-point, searched from several distortions in PBEsol, with the carrier's self-interaction avoided by taking its energy from an orbital of the distorted, neutral cell and its forces from a run with a twentieth of it", "program": "VASP 6.6.1, with our DFT code for the permittivities", "known_error": "In 34 cases in oxides and halides, of which only three were free holes, it agreed with measurement on whether a carrier traps itself."}, "notes": ["A starting distortion around a single atom was calculated for Ga and Ge, and for no other element.", "The remaining notes are on the crystal's structure and ground state.", "The gap in r²SCAN is typically 20 to 30% too narrow, by our tests."], "values": {"trapping_energy_eV": 0.0}, "structure": {"cell": {"a": 4.574, "c": 8.815}, "sites": [["Mg", "2a", 0, 0, 0], ["Ga", "4d", 0, 0.5, 0.25], ["Ge", "2b", 0, 0, 0.5], ["N", "8i", 0.2319, 0.2319, 0.3742]], "relaxed_in": "r²SCAN", "starting_structure": "a calculated one from the Alexandria database"}, "ground_state": {"method": "r²SCAN", "program": "our DFT code", "energy_above_hull_meV_per_atom": 24, "magnetic_order": "none"}, "notes_on_the_results": {"notes": ["The supercell has 80 atoms, and its images lie 9.9 Å apart. In that cell, at one mean-value k-point, away from Γ, VASP relaxed three starting distortions with PBEsol, in which none bound the electron, and then the likeliest of them with r²SCAN. In r²SCAN, at that k-point, the undistorted cell's lowest empty orbital is 63% on N, 26% on Ga and 8% on Ge, counting only what lies within spheres about the atoms, which would miss much of it if it is s-like.", "No self-trapped electron was found. From the likeliest starting structure it spread too far to count as localised in both functionals, even when the forces that it exerts on the atoms were artificially increased. So the trapping energy is given as 0. A large polaron, wider than the cell, isn't ruled out."]}, "run_times": {"this_property": ["Our DFT code, r²SCAN single point (8 atoms, 5×5×5 k-mesh): 6 s on 4 vCPUs (AMD EPYC).", "Our DFT code, r²SCAN DFPT Γ-point phonons, permittivity and Born charges with their ground state (8 atoms, 147 k-points, further k-points of its own for the field's response): 18 s on 16 vCPUs (AMD EPYC).", "pydefect, finite-size charge corrections: 3 s on 4 vCPUs (AMD EPYC)."]}}